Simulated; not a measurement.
{"formula": "V2Pd8Si", "space_group": "Immm", "property": "Bader charges", "method": {"name": "r²SCAN, with Bader's analysis of the density", "program": "our DFT code", "known_error": "In our tests on over 100 crystals, our DFT code's and VASP's mean charges of an element differed by 0.01 e in the median, and by about 0.3 e at most, in perchlorates, where our DFT code's match a calculation with all the electrons."}, "notes": ["Sites are numbered by element in the order of the structure's list, and are given only where an element's atoms differ by 0.05 e or more.", "A Bader charge is not an oxidation state: in a salt it's usually smaller, and in an alloy it also counts how the atoms share the space.", "Our own script averages the atoms' charges, and gives any maximum of the density on a bond between two like atoms of a non-metal or metalloid to those atoms.", "Electrons between the atoms, as in an electride, count as an atom's unless the density has a maximum there.", "The remaining notes are on the crystal's structure and ground state.", "r²SCAN can give a metal moments that are too large, or that the real one lacks, and can choose the wrong order."], "values": {"mean_charges_e": {"V": 1.27, "Pd": -0.47, "Si": 1.21}, "charges_of_unlike_sites_e": {"Pd1": -0.31, "Pd2": -0.4, "Pd3": -0.58}, "mean_basin_volumes_Å3": {"V": 10.2, "Pd": 16.7, "Si": 9.2}}, "structure": {"cell": {"a": 4.409, "b": 5.578, "c": 13.241}, "sites": [["V", "4i", 0, 0, 0.1908], ["Pd", "4g", 0, 0.2463, 0], ["Pd", "4j", 0.5, 0, 0.3133], ["Pd", "8l", 0, 0.2614, 0.3647], ["Si", "2c", 0.5, 0.5, 0]], "relaxed_in": "r²SCAN", "starting_structure": "a calculated one from the Alexandria database"}, "ground_state": {"method": "r²SCAN", "program": "our DFT code", "energy_above_hull_meV_per_atom": 59, "magnetic_order": "antiferromagnetic"}, "run_times": {"this_property": ["Our DFT code, r²SCAN single point with Bader charges (22 atoms, 270 k-points, spin-polarised): 4.6 min on 16 vCPUs (Intel Xeon)."]}}